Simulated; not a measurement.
{"formula": "YMnInTe3", "space_group": "Cmcm", "property": "magnetic ordering temperature, exchange couplings and magnons", "method": {"name": "r²SCAN linear response, with a classical Monte Carlo", "program": "The DFT code and UppASD 6.0.2"}, "notes": ["The spins are turned slightly, with all the electrons free to relax, and the energy is mapped on E = −Σ J e·e over pairs of unit vectors, so a positive J favours parallel spins.", "The Curie–Weiss temperature is much rougher than an ordering temperature, and can have the wrong sign where couplings compete.", "A coupling's neighbours are the number of such pairs that an atom of its first site has, on average.", "With the same couplings, quantum spins S would have mean-field and Curie–Weiss temperatures (S + 1)/S times as large as these classical ones.", "The values leave out spin–orbit coupling.", "The remaining notes are on the crystal's structure and ground state.", "Without a U, the gap in r²SCAN+rVV10 of a compound with moments on an open d shell can be several times too narrow.", "r²SCAN+rVV10 can choose the wrong magnetic order, or give one to a crystal that really has none."], "caution": "Some of these results are doubtful; see the notes after them.", "values": {"neel_temperature_K": null, "mean_field_temperature_K": 211, "curie_weiss_temperature_K": -288, "model_keeps_the_order": true, "magnon_bandwidth_meV": 27, "fastest_magnon_speed_km_per_s": 17, "mean_spins_with_what_they_induce_μB": {"Mn": 4.88}, "chief_couplings": [{"pair": "Mn–Mn", "distance_Å": 4.35, "neighbours": 2, "spins": "opposed", "J_meV": -16.2}, {"pair": "Mn–Mn", "distance_Å": 5.88, "neighbours": 2, "spins": "parallel", "J_meV": -3.9}, {"pair": "Mn–Mn", "distance_Å": 7.31, "neighbours": 4, "spins": "opposed", "J_meV": -7.3}, {"pair": "Mn–Mn", "distance_Å": 7.81, "neighbours": 4, "spins": "half opposed", "J_meV": -0.8}, {"pair": "Mn–Mn", "distance_Å": 8.89, "neighbours": 4, "spins": "half opposed", "J_meV": -0.8}]}, "structure": {"cell": {"a": 4.351, "b": 15.004, "c": 11.546}, "sites": [["Y", "4a", 0, 0, 0], ["Mn", "4c", 0, 0.4632, 0.25], ["In", "4c", 0, 0.7565, 0.25], ["Te", "4c", 0, 0.0748, 0.25], ["Te", "8f", 0, 0.3614, 0.0584]], "relaxed_in": "r²SCAN+rVV10", "starting_structure": "a calculated one from the Open Quantum Materials Database"}, "ground_state": {"method": "r²SCAN+rVV10", "program": "dft", "energy_above_hull_meV_per_atom": 31, "magnetic_order": "antiferromagnetic"}, "notes_on_the_results": {"notes": ["In this calculation it is an insulator.", "All of one atom's couplings add up to: Mn +54.8 meV. In such a sum each counts as positive where it favours this order. The model fades them out between 7 and 14 Å, and each sum is of the faded ones, though the chief couplings are given whole. In the model, parallel spins lie 65 meV per spin above this order, with the structure held.", "This order isn't quite stable in the model, but cooling it in UppASD finds nothing that is lower by a thousandth of its energy. But the DFT code, with all the couplings that its k-mesh gives and none faded out, warned that the order is unstable. So it is doubtful that the order holds, though the model keeps it.", "In a classical Monte Carlo (UppASD) it orders at 62 K, against 211 K in mean field. In one direction the order has next to no stiffness, so the Monte Carlo's figure depends much on the shape of the sample that was simulated, and isn't given as a value.", "The magnons are from linear spin-wave theory without anisotropy. The long waves' speed in the slowest direction couldn't be settled.", "The response is on a k-mesh of 36 points, with a smearing of 0.05 eV.", "For Cr, Mn, Fe and Ni, r²SCAN's couplings are usually too strong (judging by Alaei et al., arXiv:2504.15764). Classical spins order too low, which partly hides that in the temperature."]}, "run_times": {"this_property": ["r²SCAN single point (24 atoms, 20 k-points, spin-polarised, light settings): 15 s on 16 vCPUs (AMD EPYC).", "r²SCAN single point with exchange couplings (24 atoms, 36 k-points, spin-polarised): 36 min on 16 vCPUs (Intel Xeon).", "UppASD, classical Heisenberg Monte Carlo temperature scan with the model's ground state and spin waves (4 spins and 124 couplings per cell, supercells of some thousands of spins): 3.2 min on 2 vCPUs (AMD EPYC).", "Together these used 9.7 vCPU-hours."]}}